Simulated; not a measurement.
{"material": "amorphous B₀.₇La₀.₃O₁.₅ on monolayer WSe₂", "family": "amorphous insulators on monolayer channels", "design": {"channel": "WSe2", "host": "B", "guest": "La", "share": 0.3, "nitrogen": 0}, "what": "band alignment of amorphous B₀.₇La₀.₃O₁.₅ and monolayer WSe₂, as the mean of 16 stacks", "method": "A stack is periodic, with one perfect trigonal prismatic sheet of 12 formula units between the two faces of a film of the insulator. The film was melted and quenched alone by the learned potential PET-MAD, with every mass set to 25 u, and four hydrogens on each face, which extra anions balance (two H₂O in an oxide). Restraints kept it within 21 Å, the anions apart, and each hydrogen on an anion near its face. That potential, with D3's dispersion, laid the sheet on the film and set the stack's height. Then r²SCAN+rVV10 relaxed its atoms for up to about eight steps at Γ, and r²SCAN at one other k-point lined up the sheet and the film's middle by the potentials at their atoms. The insulator's edges are medians over 6 cells of the glass alone, which PET-MAD quenched and r²SCAN relaxed. They are from PBE0 with 1/ε∞ of exact exchange, in one snapshot of PET-MAD's zero-point and 300 K vibrations. The sheet is cut from the 2H crystal, as r²SCAN+rVV10 relaxes that. Its edges are the free sheet's in HSE06, each moved as spin–orbit coupling moves r²SCAN's. The code is our DFT code, but for the crystal, the spin–orbit shifts and the glass's ε∞, which are VASP's. The optical permittivity is from r²SCAN in VASP.", "check_against_measurements": {"summary": "This method failed its check, against 20 barriers for holes by photoemission on MoS₂ and WS₂ of one or more layers. A change of insulator was 1.31 eV off (root mean square), where 0.5 was allowed and predicting no change gives 1.28. The values were 1.0 eV off, and the worst, one each of TiO₂ and ZnO, 2.5 eV. Three changes of channel on silica were 0.95 eV off, against 0.57. Six conduction edges by internal photoemission were from 0.4 eV too low to 1.4 eV too high. These figures are from before hydrogen was tethered to the anions in the melt. The channel's gap, which the barrier for electrons subtracts, is unchecked, as are the density, the permittivity and the bonds.", "properties": {}}, "caveats": ["The barriers rest on the dipoles of the film's faces, which the potential and the assumed amount of hydrogen set, and the standard errors leave that out. The potential feels no long-range field, and nothing keeps a film unpolarised. So a stack's barriers are for the film's middle, between faces whose own can differ by 2 eV. An insulator that is grown on a sheet may meet it quite differently, and its screening of the sheet's gap isn't included.", "A stack has a gap if r²SCAN gives it over 0.3 eV at its one k-point. The others are averaged in, and the mean is unsound if they are the majority.", "By our own rule, a cell is partly crystallised if its cations' strongest Bragg peak is over half a perfect crystal's. Glassy ones have 0.15 to 0.4 of it, and some lie between.", "The hybrid's gaps of these glasses can miss those of real films by about 2 eV either way. Silica's is 9.9 eV against a measured 8.9 (Afanas'ev and Stesmans, 2000).", "The quick quench leaves defects in some films, such as molecules of water, or silicon with under four anions."], "percent_of_stacks_with_a_gap": 100.0, "channel_gap_ev": 1.763, "values": {"electron_barrier_ev": 2.69, "hole_barrier_ev": 3.142, "insulator_gap_ev": 7.595, "density_g_cm3": 3.626, "optical_permittivity": 2.807}, "standard_errors_of_sampling": {"electron_barrier_ev": 0.108, "hole_barrier_ev": 0.09, "insulator_gap_ev": 0.07, "density_g_cm3": 0.025, "optical_permittivity": 0.028}, "standard_deviation_between_stacks_ev": 0.352, "with_the_glass_edges_from": {"r2scan": {"electron_barrier_ev": 1.691, "hole_barrier_ev": 1.415}, "hse06": {"electron_barrier_ev": 2.191, "hole_barrier_ev": 2.181}, "dielectric_dependent_pbe0_at_rest": {"electron_barrier_ev": 2.866, "hole_barrier_ev": 3.29}}, "partly_crystallised_but_counted_with_the_rest": {"stacks": "0 of 16", "cells_of_the_glass": "0 of 6"}, "estimate_for_four_sheets": {"how": "No such stack was calculated. Four free sheets' edges are placed by the potentials at their outermost sheet's atoms, in the monolayer's line-up. They are from a 6×6 k-mesh, which can widen the gap by about 0.1 eV.", "electron_barrier_ev": 2.806, "hole_barrier_ev": 3.199, "channel_gap_ev": 1.59}, "definitions": "The barrier for holes is the channel's valence edge less the insulator's, and that for electrons is the insulator's conduction edge less the channel's. By our own rule, the glass's valence edge passes over one filled level for every 20 anions, which in oxides usually puts it 0.2 to 0.7 eV under the highest, and with nitrogen can put it further. Its conduction edge passes over up to as many empty levels that are spread over fewer than ten atoms.", "run_times": ["r²SCAN and HSE06 on the channel in our DFT code, 2 runs (3 to 12 atoms): 24 to 45 s each on 16 vCPUs (AMD EPYC, Intel Xeon).", "melt, quench and vibrations of the glass with PET-MAD, 6 runs (115 atoms): 2,564 to 2,788 s each on 4 vCPUs (AMD EPYC).", "r²SCAN relaxation of the glass in our DFT code, 6 runs (115 atoms): 233 to 749 s each on 16 vCPUs (AMD EPYC).", "levels of the glass in our DFT code, once with HSE06 and twice with dielectric-dependent PBE0, 6 runs (115 atoms): 263 to 948 s each on 16 vCPUs (AMD EPYC, Intel Xeon).", "melt and quench of the film with PET-MAD, 16 runs (147 atoms): 2,411 to 3,089 s each on 4 vCPUs (AMD EPYC).", "relaxation of the sheet on the film with PET-MAD and D3, 16 runs (183 atoms): 415 to 739 s each on 4 vCPUs (AMD EPYC).", "r²SCAN+rVV10 relaxation of the stack in our DFT code, 16 runs (183 atoms): 76 to 324 s each on 16 vCPUs (AMD EPYC, Intel Xeon)."]}